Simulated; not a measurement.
{"formula": "Pb3SnTe4", "space_group": "Pm-3m", "property": "vacancy", "of": {"defect": "Pb vacancy", "charge": 0}, "method": {"name": "r²SCAN+rVV10 supercell, relaxed in a fixed cell", "program": "dft", "known_error": "In 25 pure metals the vacancy's energy was 0.3 eV from the measured one on average and up to 1.1 eV off, and five vacancies other than O's in compounds with a gap were 0.2 to 1.1 eV too low; no alloy or metallic compound was checked, and of magnetic compounds only two oxides, whose O vacancies were 0.3 and 0.9 eV too high."}, "notes": ["Only the neutral defect was calculated, though in a crystal with a gap a charged one may cost less.", "The values leave out spin–orbit coupling.", "The remaining notes are on the crystal's structure and ground state.", "Without spin–orbit coupling, the gap in r²SCAN+rVV10 of a compound of Pb, Bi or Po can be far wider than the real one, as it is in PbTe and Bi₂Te₃.", "With spin–orbit coupling a gap in r²SCAN+rVV10 is usually too narrow, so it needn't be nearer the real one than the gap without."], "structure": {"cell": {"a": 6.454}, "sites": [["Pb", "3c", 0, 0.5, 0.5], ["Sn", "1a", 0, 0, 0], ["Te", "1b", 0.5, 0.5, 0.5], ["Te", "3d", 0.5, 0, 0]], "relaxed_in": "r²SCAN+rVV10", "starting_structure": "an ordered model of a disordered alloy, made by putting other elements into a structure from the Materials Project or the Crystallography Open Database and relaxing it with the learned potential PET-OMat"}, "values": {"formation_energy_with_its_atom_put_in_its_element_eV": null, "element_as": null, "change_of_net_moment_muB": null}, "ground_state": {"method": "r²SCAN+rVV10", "program": "dft", "energy_above_hull_meV_per_atom": 5, "magnetic_order": "none"}, "notes_on_the_results": {"notes": ["Its energy isn't settled. The electrons or holes that it frees crowd the bands of so small a supercell, which can make its energy far too high. In a supercell of 64 atoms that repeats every 12.9 Å, the calculation gave 0.56 eV for the vacancy, against fcc Pb (space group Fm-3m). That is after 1.41 eV was taken off, by an estimate, for electrons or holes that crowd the bands. The vacancy is set against the supercell relaxed without it, which lies 0.04 eV under the undistorted crystal. A lone vacancy's energy in this crystal may be very different, so nothing here counts as a value. A learned potential (PET-OMat) gave DFT its first guess. Two further starting structures for DFT had a new bond between two of the vacancy's anions. One of those gave the lowest form, though those anions moved apart again. Its lead over the other forms may include the crystal's own gain."]}, "run_times": {"this_property": ["The learned potential PET-OMat, relaxations of a supercell with a vacancy (63 atoms, 1 defect position): 54 s on 16 vCPUs (AMD EPYC).", "r²SCAN+rVV10 relaxation in a fixed cell, 4 runs (4 k-points): from 36 s (64 atoms, 6 steps) to 96 s (63 atoms, 11 steps) on 16 vCPUs (AMD EPYC), summing to 4.4 min.", "r²SCAN+rVV10 single point, 11 runs: from 26 s (63 atoms, 4 k-points) to 2.3 min (63 atoms, 3×3×3 k-mesh) on 16 vCPUs (AMD EPYC), summing to 13 min.", "r²SCAN+rVV10 single point, 2 runs (8 atoms): 6 s (32 k-points) and 12 s (6×6×6 k-mesh) on 4 vCPUs (AMD EPYC).", "Together these used 4.9 vCPU-hours.", "Its runs, timed or not, include those on the perfect crystal, but not any shared ones behind its element's energy."]}}